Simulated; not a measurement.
{"formula": "Li4InTcO6", "space_group": "C2", "property": "relaxed structure and formation energy", "method": {"name": "r²SCAN", "program": "dft", "known_error": "On oxides and halides in our tests, it missed measured formation enthalpies by 0.07 eV per atom and volumes by 1% on average. Its competing phases and elements may have used any of our builds. Put on one zero, their energies agreed within 0.13 meV per atom in nine of ten, but about one magnetic run in fifty ended in another state."}, "notes": ["A learned potential took the relaxation's first steps, and DFT finished it. No distortion of lower symmetry was looked for, except any that an order of spins or orbitals brings, so the crystal may be unstable against one.", "The hull is built from a list of measured and predicted phases of these elements, in the same method. Most of those were relaxed by a learned potential and then loosely by DFT, which in a few left the potential's cell as it was.", "In our tests the cohesive energies of 22 transition metals missed by 0.4 eV per atom on average, and a compound carries its elements' errors in proportion.", "The density takes Tc's mass number as 98.", "A label such as Li1 counts that element's sites, in the structure's order.", "The formation energy is relative to bcc Li, tetragonal In, hcp Tc and O₂ molecules.", "Our list of phases has no other structure of this formula, so none was compared.", "Technetium has no stable isotope, so this crystal is radioactive.", "r²SCAN can choose the wrong magnetic order, or give one to a crystal that really has none."], "caution": "Some of these results are doubtful; see the notes after them.", "structure": {"cell": {"a": 5.256, "b": 9.165, "c": 5.14, "beta": 109.64}, "sites": [["Li", "2a", 0, 0, 0], ["Li", "2a", 0, 0.3129, 0], ["Li", "2a", 0, 0.6414, 0], ["Li", "2b", 0, 0.1584, 0.5], ["In", "2b", 0, 0.8206, 0.5], ["Tc", "2b", 0, 0.4895, 0.5], ["O", "4c", 0.2296, 0.49, 0.2717], ["O", "4c", 0.2324, 0.3378, 0.7377], ["O", "4c", 0.2308, 0.6444, 0.7421]], "relaxed_in": "r²SCAN", "before_relaxation": {"source": "a calculated one from the Open Quantum Materials Database", "space_group": "C2", "cell": {"a": 5.265, "b": 9.106, "c": 5.166, "beta": 110.15}, "sites": [["Li", "2a", 0, 0, 0], ["Li", "2a", 0, 0.3182, 0], ["Li", "2a", 0, 0.6524, 0], ["Li", "2b", 0, 0.158, 0.5], ["In", "2b", 0, 0.8232, 0.5], ["Tc", "2b", 0, 0.4901, 0.5], ["O", "4c", 0.2288, 0.4922, 0.266], ["O", "4c", 0.2342, 0.3368, 0.7421], ["O", "4c", 0.2357, 0.6457, 0.7419]]}}, "values": {"formation_energy_eV_per_atom": -1.937, "energy_above_hull_meV_per_atom": 59, "cohesive_energy_eV_per_atom": 4.6, "band_gap_eV": 0.18, "gap_is_direct": false, "least_direct_gap_eV": 0.19, "density_g_per_cm3": 4.79, "volume_Å3_per_atom": 9.72, "magnetic_order": "ferromagnetic", "kind_of_order_is_decided_in_this_method": true, "net_moment_μB_per_formula_unit": 2.0, "dimensions_of_bonding": 3, "is_polar": true, "nearest_neighbours_Å": {"Tc–O": 1.95, "Li–O": 2.05, "In–O": 2.15}, "neighbours": {"Li1, Li2 and Li4": "6 O at 2.06 to 2.30 Å [LiO₆ octahedron, uneven bonds, angles 80 to 100°]", "Li3": "6 O (2 at 2.05, 2 at 2.08 and 2 at 2.40 Å) [LiO₆ octahedron, uneven bonds, angles 83 to 96°]", "In": "6 O (2 at 2.15 and 4 at 2.16 Å) [InO₆ octahedron, angles 80 to 95°]", "Tc": "6 O (2 at 1.95, 2 at 1.98 and 2 at 2.00 Å) [TcO₆ octahedron]", "O1, O2 and O3": "1 Tc at 1.95 to 2.00 Å, 4 Li at 2.05 to 2.40 Å and 1 In at 2.15 to 2.16 Å"}, "shortest_distances_of_other_pairs_Å": {"Li–Li": 2.87, "Li–Tc": 2.92, "Li–In": 3.0, "In–Tc": 3.03}, "lowest_mixture_of_other_formulas": [{"formula": "Li3TcO4", "space_group": "Pmmn", "share_of_atoms": 0.667, "formation_energy_eV_per_atom": -2.018, "structure_is_from": "OQMD"}, {"formula": "LiInO2", "space_group": "I4_1/amd", "share_of_atoms": 0.333, "formation_energy_eV_per_atom": -1.95, "structure_is_from": "the Materials Project"}], "energy_above_that_mixture_meV_per_atom": 59}, "notes_on_the_results": {"notes": ["Through their 6 O, Li1 to Li3 each share edges with 8 Li, 2 In and 2 Tc, and corners with 2 Li (Li–O–Li 171 to 175°), 2 In and 2 Tc. Through its 6 O, Li4 shares edges with 6 Li, 3 In and 3 Tc, and corners with 6 Li (Li–O–Li 171 to 175°). Through its 6 O, In shares edges with 9 Li and 3 Tc, and corners with 6 Li. Through its 6 O, Tc shares edges with 9 Li and 3 In, and corners with 6 Li.", "A distortion to a lower symmetry strains the crystal by up to 0.4% and shifts atoms by up to 0.06 Å, which is averaged out in the structure that is given. Before that averaging, Tc has 6 O at 1.93 to 2.04 Å.", "The band gap is indirect, from a point near k = (0.49, 0.51, −0.08) to a point near k = (0.2, 0.65, 0.28). Both edges of the gap belong to the majority spin. The least direct gap within one spin lies at a point near k = (0.2, 0.67, 0.3). Here k is in the reciprocal axes of the conventional cell.", "Without a U, the gap in r²SCAN of a compound with moments on an open d shell can be several times too narrow."]}, "run_times": {"relaxation_and_ground_state": ["The learned potential PET-MAD, first guess at the structure, which DFT may not use (12 atoms): 12 s on 4 vCPUs (Intel Xeon).", "r²SCAN single point, 6 runs (12 atoms): from 16 s (180 k-points, light settings) to 35 s (192 k-points, spin-polarised, light settings) on 4 vCPUs (Intel Xeon), summing to 2.9 min.", "r²SCAN single point, 11 runs (spin-polarised): from 10 s (24 atoms, 96 k-points, light settings) to 40 s (24 atoms, 168 k-points) on 16 vCPUs (Intel Xeon), summing to 4.5 min.", "r²SCAN relaxation, 3 runs (spin-polarised, 8 steps): from 56 s to 99 s (both of those: 24 atoms, 90 k-points) on 16 vCPUs (Intel Xeon), summing to 3.5 min.", "r²SCAN single point with band energies, 3 runs (12 atoms, 392 k-points, spin-polarised): from 21 s (bands at 46 k-points) to 55 s (bands at 577 k-points) on 16 vCPUs (Intel Xeon), summing to 1.9 min.", "Together these used 2.9 vCPU-hours."]}}